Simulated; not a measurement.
{"title": "Diffusion of Ga through WSi₂, by Si vacancies", "series": ["Ga in silicides, on a non-metal's site", "Guests in WSi₂, on the Si site"], "method": "Plane-wave PAW DFT in our DFT code, in a neutral periodic cell of the ideal crystal, of fixed size, at 0 K, with no zero-point energy or spin–orbit coupling. The learned potential PET-OMat-S 1.0 proposed starting structures, and gives none of the values. r²SCAN relaxed them with quicker settings: a 2×2×2 k-mesh, a smearing of 0.2 eV, coarser grids, larger cores for a host's late metals, and plane waves that fade out around 390 eV. r²SCAN's energies are single points at those structures, on a 5×5×5 mesh (interpolated from a coarser one) with that cutoff at 390 eV and a search for lower electronic and magnetic states, and are extrapolated from a smearing of 0.1 eV to none. PBEsol, RPBE and optB86b-vdW gave single points on the coarse mesh, with spin only where r²SCAN has moments and with those structures stretched to each one's own lattice, and take r²SCAN's correction for the mesh.", "search": "The potential found 13 forms and tried 41 paths between them. r²SCAN then made 9 relaxations, screened the saddles that could matter by single points, and made 4 climbing-image elastic bands, from bent starts. No saddle's vibrations were calculated. The search allows one vacancy, within 4.7 Å of the guest, and at most one host atom on a wrong site, so it leaves out clusters of vacancies. This is diffusion through the perfect lattice, while in a real film grain boundaries are often much faster.", "definitions": "The migration barrier is the highest saddle of the lowest path found on which the guest can travel without end, over the defect's lowest form. The pair has to travel as a whole, so the vacancy must also get round the guest, or leave it and come back. A binding energy is positive where the two attract. The activation energies are the highest saddle over the lone guest on its site, with and without the cost of making the vacancy, and hold at low temperature while few guests are paired. But where a vacancy costs less than the binding energy, most guests on these sites are paired in equilibrium, so the one with equilibrium vacancies counts from the pair, and equals the migration barrier. Clusters aren't allowed for. A guest that prefers another sort of site has to pay that difference too. A removed host atom goes to a reservoir at either of two limits. Each is where the host meets that pure element (body-centred cubic W; diamond-cubic Si) or, if that comes first, where the other element's vacancies cost nothing. Each method has its own limits, which are named as in r²SCAN. These are outer bounds, which ignore antisites, the host's other compounds and any that the guest would form. A relaxation volume is by how much the defect would swell the crystal at a fixed shape (which the bulk modulus also assumes), and directions are on the conventional cell's three axes.", "known_errors": "Against measurements, the main method's activation energies with equilibrium vacancies, taken at a pure element's chemical potential or midway between the two and not at these records' narrower limits, were 51% off on average (2.25 eV, and at worst 101% too high, for Mo in MoSi₂) for 10 cases in TiC, ZrC, NbC, NiAl, MoSi₂, TiSi₂, CoSi₂ and TiN, and 9 were too high. That misses our mark for the values. The other functionals erred alike. The cell's size and the search's limits explain a part. The rest, which wasn't tested, is probably that real samples are off stoichiometry, and diffuse by clusters of defects or along boundaries. So diffusion in a real film may be many decades faster. The barrier wasn't checked apart from the other terms. In tests, a final mesh 1.6 times as dense moved 9 barriers by 0.01 eV on average (0.4% of their size, and 0.03 eV at most), and 21 vacancies' formation energies by 0.03 eV on average (1.4% of their size, and 0.13 eV at most). Cells of twice the size moved 14 barriers by 0.09 eV on average (3.0% of their size, and 0.39 eV at most), and 12 vacancies' formation energies by 0.07 eV on average (2.3% of their size, and 0.29 eV at most). VASP in our DFT code's place moved 7 barriers by 0.01 eV on average (0.3% of their size, and 0.02 eV at most), and 4 vacancies' formation energies by 0.01 eV on average (0.3% of their size, and 0.02 eV at most). The search can miss a lower path or form. Of 53 routes that a test searched again, twice as hard and with other potentials, 4 ended with a saddle or a resting form over 0.1 eV lower, and 2 with one that much higher, by up to 23% of the barrier. Binding energies are less sure in proportion. The denser mesh moved 7 of them by 0.03 eV on average (9% of their size, and 0.06 eV at most), and the larger cells moved 10 by 0.04 eV (10%, and 0.14 eV at most).", "doubts": ["Some of these results are doubtful; see the notes after them."], "host": {"name": "WSi₂", "structure": "tetragonal MoSi₂ type", "space_group": "I4/mmm (139)", "r²SCAN lattice constants, Å": [3.212, 3.212, 7.804], "r²SCAN bulk modulus, GPa": 234, "supercell": "192 sites, at least 15.03 Å from their images", "formation energy, eV per atom": {"r²SCAN": -0.31, "PBEsol": -0.45, "RPBE": -0.3, "optB86b-vdW": -0.31}, "r²SCAN mean Bader charges, e": {"W": 0.09, "Si": -0.04}, "r²SCAN chemical potentials, in eV from the pure elements'": {"Si-rich": {"W": -0.94, "Si": 0.0}}}, "values": {"migration barrier, eV": {"r²SCAN": 0.7, "PBEsol": 0.69, "RPBE": 0.66, "optB86b-vdW": 0.63}, "vacancy's formation energy, eV": {"against pure Si": {"PBEsol": 2.3, "RPBE": 1.8, "optB86b-vdW": 1.94}, "Si-rich": {"PBEsol": 2.3, "RPBE": 1.8, "optB86b-vdW": 1.94}}, "activation energy with equilibrium vacancies, eV": {"Si-rich": {"r²SCAN": 2.91, "PBEsol": 3.13, "RPBE": 2.57, "optB86b-vdW": 2.71}}, "binding energy of the lowest pair, eV": {"r²SCAN": -0.19, "PBEsol": -0.14, "RPBE": -0.11, "optB86b-vdW": -0.13}, "activation energy at a fixed concentration of vacancies, eV": {"r²SCAN": 0.88, "PBEsol": 0.82, "RPBE": 0.77, "optB86b-vdW": 0.77}, "r²SCAN binding energy of a pair 4.51 Å apart, partly with the quicker settings, eV": -0.26, "the path's highest hop that moves the guest": {"in which": "the guest moves 2.18 Å", "its top over the lowest pair, eV": {"r²SCAN": 0.44, "PBEsol": 0.44, "RPBE": 0.38, "optB86b-vdW": 0.38}}, "directions": "That barrier is for travel within the (0 0 1) plane or any equivalent. A vacancy that goes further than 4.7 Å from the guest wasn't tried, and might open more directions at that barrier.", "migration barrier in all three dimensions (an upper bound), eV": {"r²SCAN": 1.44, "PBEsol": 1.35, "RPBE": 1.29, "optB86b-vdW": 1.18}}, "rates": {"about": "Each is log₁₀ of a rate in s⁻¹, as ν exp(−E/kT) with that functional's energy. ν is 4.8 THz, the frequency in a sine-shaped well of the limiting hop's r²SCAN height, length and mass. That leaves out the entropy and the number of equivalent hops, which can add two or more decades, and an error of 0.1 eV is 0.75 decades at 400 °C.", "one pair's passages over the highest saddle": {"100 °C": {"r²SCAN": 3.3, "PBEsol": 3.4, "RPBE": 3.8, "optB86b-vdW": 4.2}, "400 °C": {"r²SCAN": 7.5, "PBEsol": 7.5, "RPBE": 7.8, "optB86b-vdW": 8.0}, "800 °C": {"r²SCAN": 9.4, "PBEsol": 9.5, "RPBE": 9.6, "optB86b-vdW": 9.7}}}, "the lowest form, in r²SCAN": {"form": "The guest is on a site of Si, 0.22 Å from its centre. Empty site: Si (2.4 Å from the guest).", "guest's nearest atoms' distances, Å": {"Si": [2.55, 2.56, 2.66, 2.74, 2.94, 2.94, 3.32, 3.32], "W": [2.6, 2.61, 2.72, 2.72, 2.87]}, "guest's Bader charge, e": 0.2, "guest's Bader volume, Å³": 12.7, "guest's moment, μB": 0.0, "relaxation volume, Å³": 0.3, "atoms around the guest (x y z from it, Å)": "Si -1.69 -1.46 -1.24; Si 1.46 1.69 -1.24; W 1.50 -1.50 1.51; W -0.19 0.19 -2.60; Si -0.14 0.14 2.65; W -1.78 -1.49 1.42; W 1.49 1.78 1.42; Si -1.73 1.73 -1.22; W -1.77 1.77 1.41; Si 2.94 0.02 0.05; Si -0.03 -2.94 0.05; Si -0.13 3.31 0.10; Si -3.31 0.13 0.10"}, "the highest saddle, in r²SCAN": {"on a hop in which": "an atom of Si moves 2.29 Å", "that atom's nearest atoms' distances, Å": {"W": [2.36, 2.38], "Si": [2.54, 2.57, 2.65], "Ga": [2.6]}, "guest's nearest atoms' distances, Å": {"Si": [2.56, 2.6, 2.61, 2.62, 2.65, 3.1, 3.21, 3.23], "W": [2.64, 2.68, 2.68, 2.69, 2.72]}, "guest's Bader charge, e": 0.13, "guest's Bader volume, Å³": 12.2, "guest's moment, μB": 0.0, "relaxation volume, Å³": 1.9}, "path": {"about": "Energies here are r²SCAN's with the quicker settings, over form A, which is the lowest with the final ones. These hops can be repeated without end, and each round advances the guest by 1.61 Å along [0 1 0] on average.", "forms": {"A": {"energy, eV": 0.0, "form": "The guest is on a site of Si, 0.22 Å from its centre. Empty site: Si (2.4 Å from the guest)."}, "B": {"energy, eV": 0.18, "form": "The guest is on a site of Si, 0.06 Å from its centre. Empty site: Si (3.2 Å from the guest)."}}, "hops": [{"from": "A", "to": "B", "in which": "an atom of Si moves 2.29 Å", "top, eV": 0.7}, {"from": "B", "to": "A", "in which": "an atom of Si moves 2.29 Å", "top, eV": 0.7}, {"from": "A", "to": "A", "in which": "the guest moves 2.18 Å", "top, eV": 0.45}]}, "notes_on_the_results": {"doubts": ["In r²SCAN the guest and a vacancy on the Si sites still repel by 0.26 eV when 4.51 Å apart. If that comes from the cell's size, that site's solution, binding and activation energies are off by up to as much."]}, "run_times": ["r²SCAN relaxation of the perfect supercell, in our DFT code (192 atoms): 130 s on 16 vCPUs (AMD EPYC).", "r²SCAN single points at the full cutoff, on the fine mesh with a search for lower electronic states, and on the coarse mesh, in our DFT code, 9 runs (191 to 192 atoms): 823 to 2,512 s each on 32 vCPUs (AMD EPYC, Intel Xeon).", "single points in PBEsol, RPBE, optB86b-vdW, in our DFT code, 4 runs (191 to 192 atoms): 189 to 1,377 s each on 8 vCPUs (AMD EPYC, Intel Xeon).", "relaxations of a reference crystal or molecule in each functional, in our DFT code, 8 runs (1 to 8 atoms): 4 to 217 s each on 8 vCPUs (AMD EPYC, Intel Xeon).", "a search for forms and paths with the learned potential PET-OMat-S 1.0, which only proposes structures (191 atoms): 543 s on 8 vCPUs (Intel Xeon).", "a stretch of the search for the lowest path, which is many r²SCAN relaxations and elastic bands, in our DFT code, 2 runs (191 atoms): 1,818 to 2,792 s each on 16 vCPUs (AMD EPYC, Intel Xeon).", "a search for single sites' forms with the learned potential PET-OMat-S 1.0, which only proposes structures, 2 runs (191 to 192 atoms): 59 to 248 s each on 4 vCPUs (Intel Xeon).", "r²SCAN relaxations of one site, in our DFT code, 2 runs (191 to 192 atoms): 141 to 194 s each on 8 vCPUs (AMD EPYC)."]}